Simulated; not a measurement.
{"formula": "CsTlMnCl4", "space_group": "P2_1/m", "property": "magnetic ground state among collinear orders", "method": {"name": "r²SCAN+U+rVV10 (U = 1.7 eV on Mn)", "program": "dft", "known_error": "On oxides and halides with a U in our tests, it told rightly whether a magnet has a net moment or is an antiferromagnet in 158 of 184, missed measured ordered moments by 0.3 μB on average, and gave an order to 10 of 11 that really have none. Its competing phases and elements may have used any of our builds. Put on one zero, their energies agreed within 0.13 meV per atom in nine of ten, but about one magnetic run in fifty ended in another state."}, "notes": ["The moments are spins alone, and a site's is that within a sphere whose radius is about 0.4 of its atom's shortest bond.", "A label such as Cl1 counts that element's sites, in the structure's order.", "The values with spin–orbit coupling rest on a further run, with no atom moved and the spins started along c. All the others leave it out.", "In our tests on five chlorides and bromides, the gap in r²SCAN with a U was up to 1.5 eV too narrow.", "With spin–orbit coupling a gap in r²SCAN+U+rVV10 is usually too narrow, so it needn't be nearer the real one than the gap without."], "caution": "Some of these results are doubtful; see the notes after them.", "structure": {"cell": {"a": 6.428, "b": 7.179, "c": 10.125, "beta": 113.59}, "sites": [["Cs", "2e", 0.1493, 0.25, 0.4047], ["Tl", "2e", 0.3248, 0.25, 0.984], ["Mn", "2e", 0.6788, 0.25, 0.788], ["Cl", "2e", 0.8804, 0.25, 0.0423], ["Cl", "2e", 0.9081, 0.25, 0.6586], ["Cl", "4f", 0.556, 0.4858, 0.2715]], "relaxed_in": "r²SCAN+U+rVV10 (U = 1.7 eV on Mn)", "starting_structure": "a calculated one from the Alexandria database"}, "values": {"magnetic_order": "antiferromagnetic", "kind_of_order_is_decided_in_this_method": true, "net_moment_μB_per_formula_unit": 0.0, "site_moments_μB": {"Mn": [4.28, -4.28], "Cl1": [0.04, -0.04], "Cl2": [0.04, -0.04], "Cl3": [0.04, -0.04]}, "with_spin_orbit": {"sizes_of_spin_moments_μB": {"Mn": 4.28}}, "without_it_on_the_same_k_points": {"sizes_of_spin_moments_μB": {"Mn": 4.28}}, "list_of_orders": [{"order": "the ground state's order (spins opposed in all of the Mn–Mn pairs at 5.85 Å and half at 6.43 Å)", "energy_meV_per_magnetic_atom": -0.8}, {"order": "spins opposed in half of the Mn–Mn pairs at 5.85 Å and 1/4 at 6.43 Å", "energy_meV_per_magnetic_atom": -0.7}, {"order": "spins opposed in all of the Mn–Mn pairs at 5.85 Å and none at 6.43 Å", "energy_meV_per_magnetic_atom": -0.7}, {"order": "spins opposed in half of the Mn–Mn pairs at 5.85 Å and 3/4 at 6.43 Å", "energy_meV_per_magnetic_atom": -0.7}, {"order": "parallel spins", "energy_meV_per_magnetic_atom": 0}]}, "ground_state": {"method": "r²SCAN+U+rVV10", "program": "dft", "energy_above_hull_meV_per_atom": 54}, "notes_on_the_results": {"notes": ["By their coarse meshes of k-points, the list's energies can be several meV off.", "The lowest orders that were compared lie within 1 meV per magnetic atom of each other, so in this method the crystal would order only below about 10 K, if at all, unless other pairs of spins couple more strongly.", "Spins are opposed in all of the Mn–Mn pairs at 5.85 Å and in half at 6.43 Å. The spins form alternating (001) layers, 3.9 to 5.3 Å apart.", "This is the lowest state found from 15 collinear starts. The list's distances and energies, per Mn, are from rougher runs with fewer k-points, on the structure relaxed from parallel spins. With the full k-points, and relaxed only where that promised a gain, this state lies 0.8 meV per Mn below parallel spins. Relaxing this order promised next to no gain, so its structure is the one to which the parallel start relaxed. The list leaves out further states, from −0.5 up."]}}